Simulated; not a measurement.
{"formula": "Ba2MgSi2O7", "space_group": "P-42_1m", "property": "point defect", "of": {"defect": "N on O's site", "site": ["O", "2c", 0, 0.5, 0.8616]}, "method": {"name": "DD-RSH-CAM supercell at one k-point, with the atoms held where r²SCAN left them after a search in PBEsol, and corrected for its size", "program": "VASP 6.6.1, with our DFT code for the band gap and the permittivities, and pydefect 0.10.1 for the correction", "known_error": "Four deep acceptors' levels were 0.4 to 1.2 eV deeper than measured."}, "notes": ["Charges from +1 to −1 were calculated, in a supercell of 48 atoms whose images lie 9.8 Å apart. There, at one mean-value k-point, away from Γ, VASP relaxed twelve defect structures with PBEsol, and then, with r²SCAN, the best at each charge that the defect held. A relaxation stops, often at its first step in the second functional, once it is predicted to gain under 4 meV more in the first or 8 meV in the second, and that gain is counted. One that runs out of steps may have up to 50 meV left. The size correction (after Kumagai and Oba) uses a static permittivity of 7.4 to 8.0 by axis. Of three sites it is on the one that is lowest at a charge of −1, by 0.77 and 0.85 eV in PBEsol. Its other charges were started only there, and on another site its levels may differ.", "Each charge's spin was chosen at a k-point that splits degenerate levels, and in PBEsol unless another came close there, so a higher one may be the true one. Only the nearest neighbours are listed, so longer bonds may be left out.", "In our tests on nine oxides of Zn, Cd or main-group metals, DD-RSH-CAM's gap was always wider than the measured one, by 0.7 eV on average. So this gap may be too wide, and levels may lie nearer one edge or both than is given.", "The remaining notes are on the crystal's structure and ground state.", "The gap in r²SCAN is typically 20 to 30% too narrow, by our tests."], "caution": "Some of these results are doubtful; see the notes after them.", "structure": {"cell": {"a": 8.214, "c": 5.424}, "sites": [["Ba", "4e", 0.1648, 0.6648, 0.4899], ["Mg", "2a", 0, 0, 0], ["Si", "4e", 0.3629, 0.8629, 0.0448], ["O", "2c", 0, 0.5, 0.8616], ["O", "4e", 0.3593, 0.8593, 0.7487], ["O", "8f", 0.0778, 0.1944, 0.8226]], "relaxed_in": "r²SCAN", "starting_structure": "a calculated one from the Materials Project"}, "values": {"host_band_gap_eV": 8.54, "stable_charges": [1, 0, -1], "transition_levels": [{"charges": "+1/0", "above_valence_band_eV": 2.41, "below_conduction_band_eV": 6.13}, {"charges": "0/-1", "above_valence_band_eV": 4.33, "below_conduction_band_eV": 4.21}]}, "ground_state": {"method": "r²SCAN", "program": "our DFT code", "energy_above_hull_meV_per_atom": 0, "magnetic_order": "none"}, "notes_on_the_results": {"notes": ["VASP then ran DD-RSH-CAM on three of the defect's structures and on the perfect cell, with the atoms held. Those are the states that were stable in r²SCAN or might become so, and the hybrid hasn't tested any other charge. The valence-band top is the perfect cell's highest level, moved by r²SCAN's step from its k-point to the true top, and the gap of 8.5 eV is DD-RSH-CAM's by our DFT code. DD-RSH-CAM's share of exact exchange falls from 100% at short range to 36% at long range, which is the inverse of the crystal's electronic permittivity, and is half way between at 0.3 Å.", "As the Fermi level rises through the gap, the defect's charge goes from +1 to 0, then −1. (+1/0) lies 2.41 eV above the valence-band top and 6.13 eV below the conduction-band bottom. (0/−1) lies 4.33 eV above the valence-band top and 4.21 eV below the conduction-band bottom.", "Counting from the valence-band top, the study from r²SCAN's energies, in HSE06's gap of 6.3 eV, has (+1/0) at 1.10 eV; (0/−1) at 2.63 eV. That puts (+1/0) 5.17 eV and (0/−1) 3.64 eV below HSE06's conduction-band bottom.", "At a charge of −1, it has 2 Si at 1.66 Å, where O had 2 Si at 1.67 Å. At a charge of 0, with one unpaired electron and 76% of the atoms' spin on one N, it has 2 Si at 1.73 Å, where O had 2 Si at 1.67 Å. At a charge of +1, with two unpaired electrons and 70% of the atoms' spin on one N, it has 2 Si at 1.76 Å, where O had 2 Si at 1.67 Å.", "At a charge of +1, DD-RSH-CAM leaves a force of 1.8 eV/Å, net of any in the perfect cell, on an atom, so that state might gain up to some tenths of an eV by relaxing."]}, "run_times": {"this_property": ["Our DFT code, r²SCAN DFPT permittivity and Born charges with their ground state (24 atoms, 24 k-points, further k-points of its own for the field's response): 16 s on 16 vCPUs (AMD EPYC).", "Our DFT code, RPA@r²SCAN dielectric matrix at one q-point with its ground state (24 atoms, 2 k-points, 1,527 empty bands, 150 eV screening cutoff): 47 s on 16 vCPUs (AMD EPYC).", "Our DFT code, DD-RSH-CAM single point (24 atoms, 16 k-points): 65 s on 16 vCPUs (AMD EPYC).", "Our DFT code, DD-RSH-CAM's screened stand-in single point with band energies (24 atoms, 16 k-points, bands at 1 k-point): 82 s on 16 vCPUs (AMD EPYC).", "Our DFT code, r²SCAN single point (24 atoms, 24 k-points): 11 s on 4 vCPUs (AMD EPYC).", "Our DFT code, HSE06 single point with band energies (24 atoms, 16 k-points, bands at 1 k-point): 58 s on 16 vCPUs (AMD EPYC).", "Our DFT code, r²SCAN single point with band energies (24 atoms, 54 k-points, bands at 4 k-points): 17 s on 4 vCPUs (AMD EPYC).", "Our DFT code, r²SCAN DFPT Γ-point phonons, permittivity and Born charges with their ground state (24 atoms, 24 k-points, further k-points of its own for the field's response): 50 s on 16 vCPUs (AMD EPYC).", "pydefect, finite-size charge corrections, 13 runs: 2 to 3 s each on 4 vCPUs (AMD EPYC), summing to 28 s.", "Its runs, timed or not, include those on the perfect crystal, and the semilocal search for the defect's structures."]}}